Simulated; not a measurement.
{"formula": "PbCO3", "space_group": "Pnma", "property": "point defect", "of": {"defect": "interstitial O"}, "method": {"name": "HSE06 supercell at one k-point, with the atoms held where r²SCAN left them after a search in PBEsol, and corrected for its size", "program": "VASP 6.6.1, with our DFT code for the band gap and the permittivities, and pydefect 0.10.1 for the correction"}, "notes": ["Charges from +2 to −2 were calculated, in a supercell of 80 atoms whose images lie 10.5 Å apart. There, at one mean-value k-point, away from Γ, VASP relaxed 16 defect structures with PBEsol, and then, with r²SCAN, the best at each charge that the defect held. A relaxation stops, often at its first step in the second functional, once it is predicted to gain under 4 meV more in the first or 8 meV in the second, and that gain is counted. One that runs out of steps may have up to 50 meV left. The size correction (after Kumagai and Oba) uses a static permittivity of 20 to 34 by axis.", "Only its likeliest places were calculated, so a lower one may have been missed. Only the nearest neighbours are listed, so longer bonds may be left out.", "The remaining notes are on the crystal's structure and ground state.", "The gap in r²SCAN is typically 20 to 30% too narrow, by our tests.", "With spin–orbit coupling a gap in r²SCAN is usually too narrow, so it needn't be nearer the real one than the gap without."], "caution": "Some of these results are doubtful; see the notes after them.", "values": {"host_band_gap_eV": 4.63, "stable_charges": [2, 0, -2], "transition_levels": [{"charges": "+2/0", "above_valence_band_eV": 0.92, "below_conduction_band_eV": 3.7}, {"charges": "0/-2", "above_valence_band_eV": 1.91, "below_conduction_band_eV": 2.72}]}, "structure": {"cell": {"a": 6.094, "b": 5.189, "c": 8.529}, "sites": [["Pb", "4c", 0.2459, 0.25, 0.0831], ["C", "4c", 0.0886, 0.25, 0.7397], ["O", "4c", 0.097, 0.25, 0.5888], ["O", "8d", 0.0906, 0.0351, 0.8155]], "relaxed_in": "r²SCAN", "starting_structure": "a calculated one from the Materials Project"}, "ground_state": {"method": "r²SCAN", "program": "our DFT code", "energy_above_hull_meV_per_atom": 0, "magnetic_order": "none"}, "notes_on_the_results": {"notes": ["VASP then ran HSE06 on five of the defect's structures and on the perfect cell, with the atoms held. Those are the states that were stable in r²SCAN or might become so, and the hybrid hasn't tested any other charge. The valence-band top is the perfect cell's highest level, moved by r²SCAN's step from its k-point to the true top, and the gap of 4.6 eV is HSE06's by our DFT code. These values leave out spin–orbit coupling, which narrows the ground state's gap by 0.27 eV.", "As the Fermi level rises through the gap, the defect's charge goes from +2 to 0, then −2. (+2/0) lies 0.92 eV above the valence-band top and 3.70 eV below the conduction-band bottom. It takes more than one electron at once (negative U), and there the charge +1 lies 0.13 eV higher. (0/−2) lies 1.91 eV above the valence-band top and 2.72 eV below the conduction-band bottom. It takes more than one electron at once (negative U), and there the charge −1 lies 0.28 eV higher.", "Counting from the valence-band top, the study from r²SCAN's energies, in the same gap, has (+2/+1) at 0.89 eV; (+1/0) at 0.90 eV; (0/−2) at 1.71 eV.", "At a charge of −2, it has 3 Pb at 2.26 to 2.32 Å and 2 O at 2.74 Å, and one O atom has moved 1.5 Å away from it. At a charge of 0, it has 1 C at 1.35 Å and 1 O at 1.45 Å, and one O atom has moved 0.8 Å away from it. At a charge of +2, it has 1 C at 1.38 Å and 1 O at 1.43 Å, and 3 O atoms have moved 0.7 to 0.9 Å off their sites.", "At a charge of 0, HSE06 leaves a force of 1.1 eV/Å, net of any in the perfect cell, on an atom, so that state might gain up to some tenths of an eV by relaxing.", "In the study in r²SCAN, the last hole at a charge of +2 is bound hardly more deeply, if at all, than one that traps itself in the perfect crystal, which gains 0.83 eV with its self-interaction avoided. So it may belong or pass to the host, and that charge may not be stable. In such a compound of Pb, HSE06's gap may be too wide as well as too narrow, and the levels' depths err with it.", "The remaining notes are on the crystal's structure and ground state.", "The crystal's relaxation began in space group P2_1/c with 20 atoms in the primitive cell, and ended within 0.03 Å of the higher symmetry of space group Pnma."], "on_the_method": {"known_error": "This sort of defect wasn't checked systematically, but donors' levels deeper than 0.1 eV were 0.3 eV from measured ones on average, and anion vacancies' 0.5 eV."}}, "run_times": {"this_property": ["Our DFT code, r²SCAN single point, 2 runs (20 atoms): 13 s (36 k-points) and 24 s (144 k-points) on 4 vCPUs (AMD EPYC).", "Our DFT code, HSE06 single point with band energies (20 atoms, 24 k-points, bands at 1 k-point): 44 s on 16 vCPUs (AMD EPYC).", "Our DFT code, r²SCAN single point with band energies (20 atoms, 90 k-points, bands at 4 k-points): 19 s on 4 vCPUs (AMD EPYC).", "Our DFT code, r²SCAN DFPT Γ-point phonons, permittivity and Born charges with their ground state (20 atoms, 36 k-points, further k-points of its own for the field's response): 36 s on 16 vCPUs (AMD EPYC).", "pydefect, finite-size charge corrections, 21 runs: 2 to 3 s each on 4 vCPUs, summing to 44 s.", "Its runs, timed or not, include those on the perfect crystal, and the semilocal search for the defect's structures."]}}